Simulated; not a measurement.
{"formula": "TiS", "space_group": "P6_3/mmc", "property": "plasma frequency and Fermi velocity", "method": {"name": "r²SCAN", "program": "The DFT code and BoltzTraP2 26.3.1", "known_error": "In our tests on 28 metals, its plasma frequencies missed the measured ones by 13% in the median and were mostly too high, most of all in the magnets Fe and FeSn, at 1.7 and 2.6 times the measured."}, "notes": ["The remaining notes are on the crystal's structure and ground state.", "A real form can lie above another if it is made at high pressure or temperature. DFT can also misrank two forms, as r²SCAN puts rutile above anatase, and hcp Co above bcc."], "caution": "Some of these results are doubtful; see the notes after them.", "structure": {"cell": {"a": 3.266, "c": 6.418}, "sites": [["Ti", "2a", 0, 0, 0], ["S", "2c", "1/3", "2/3", 0.25]], "relaxed_in": "r²SCAN", "starting_structure": "a measured one from the Crystallography Open Database"}, "values": {"plasma_frequency_eV": null, "rms_fermi_velocity_1e5_m_per_s": null, "resistivity_times_mean_free_path_1e-16_ohm_m2": null}, "ground_state": {"method": "r²SCAN", "program": "dft", "energy_above_hull_meV_per_atom": 65, "magnetic_order": "none"}, "notes_on_the_results": {"notes": ["BoltzTraP2 interpolated the bands from 1694 irreducible k-points. The sums over the Fermi surface are at 300 K, without spin–orbit coupling. The plasma frequency is Drude's, unscreened. All electrons are taken to have one mean free path λ, which isn't calculated. Correlations that make electrons heavier are left out. The figures below failed a check, so they are only a guide, and aren't given as values.", "The plasma frequency is 3.34 eV in the ab plane and 3.38 along c, with a root mean square of 3.35. The root-mean-square velocity is 2.85 × 10⁵ m/s.", "The resistivity times λ is 14.8 × 10⁻¹⁶ Ω m² in the ab plane and 14.7 along c, with a harmonic mean of 14.8.", "These figures aren't quite converged: between the two densest k-meshes that were used, the lowest, the middle and the highest plasma frequency differ by 0.05, 0.05 and 0.50 eV, and their root mean square by 6%.", "These figures fail our check of the slopes at some points, where the interpolated ones are about 6% too shallow.", "The remaining notes are on the crystal's structure and ground state.", "The crystal lies 65 meV per atom above another structure of this formula, one from the Materials Project in space group P-6m2."]}, "run_times": {"this_property": ["r²SCAN single point with band energies, 6 runs (4 atoms, 864 k-points): from 4 s (bands at 120 k-points) to 11 s (bands at 640 k-points) on 4 vCPUs (AMD EPYC), summing to 38 s.", "r²SCAN single point with band energies (4 atoms, 864 k-points, bands at 1,694 k-points): 7 s on 16 vCPUs (AMD EPYC).", "BoltzTraP2, band interpolation and Boltzmann transport, 4 runs (4 atoms, 6 bands): from 6 s (120 irreducible k-points) to 33 s (1,694 irreducible k-points) on 4 vCPUs (AMD EPYC), summing to 59 s.", "Together these used 8.3 vCPU-minutes."]}}